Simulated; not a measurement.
{"formula": "ZnGeO3", "space_group": "Pnma", "property": "lattice thermal conductivity", "of": {"temperature_K": 600}, "method": {"name": "the phonons' Boltzmann equation with three-phonon, four-phonon and isotope scattering, and wave-like tunnelling between branches, on forces from r²SCAN", "program": "The DFT code, phono3py 4.13 and FourPhonon 1.3, with our own scripts for the force constants", "known_error": "In our test of r²SCAN near 300 K on 7 crystals with such strongly damped phonons, it was typically a factor of 1.4 from the measured value, and mostly too low."}, "notes": ["The crystal is taken as perfectly ordered, and any mixing of its elements on one kind of site, as in a solid solution, would usually lower the conductivity, and greatly if their masses differ widely.", "The conductivity is a mean over directions, for the perfect lattice as it is at 0 K, whether or not that survives to this temperature.", "The force constants were fitted to the forces in 70 randomly displaced supercells, with Born charges found by perturbation theory with r²SCAN.", "The strongest bonds set the cubic forces' share, which says little of a loosely held atom.", "The carriers' medians are weighted by the heat that each mode carries, and that of the free path needn't be the product of the other two. These medians follow whichever modes still carry the heat, so more scattering can raise them.", "Branches are counted from the lowest at each wavevector.", "The phonons' mesh has 315 wavevectors, and a listed mode's share of the heat is that of all its equivalent wavevectors together. The modes nearest Γ also stand for the longer waves that the mesh misses, so their shares, and those of the lowest frequencies, depend on the mesh. The four-phonon rates are sampled at random, so the lifetime and share of a mode that is scattered mostly that way can be far off.", "Tunnelling between branches is in the conductivity, and is left out of the shares of the heat and of the medians.", "The grains' walls are taken to scatter every phonon. The values by axis within one grain have the bulk crystal's tunnelling.", "An element's sites are numbered in the order in which the structure lists them.", "Wavevectors q are in the reciprocal axes of the conventional cell.", "The remaining notes are on the crystal's structure and ground state.", "The gap in r²SCAN is typically 20 to 30% too narrow, by our tests."], "caution": "Some of these results are doubtful; see the notes after them.", "values": {"conductivity_W_per_m_K": 3.6, "conductivity_by_axis_W_per_m_K": {"a": 3.7, "b": 3.6, "c": 3.4}, "isotopically_pure_conductivity_W_per_m_K": 3.6, "conductivity_in_100_nm_grains_W_per_m_K": 3.1, "conductivity_by_axis_within_one_100_nm_grain_W_per_m_K": {"a": 3.3, "b": 3.1, "c": 3.0}, "frequency_below_which_heat_is_carried_in_100_nm_grains_cm-1": {"50%": 97, "90%": 391}, "percent_of_heat_by_the_lowest_three_branches_in_100_nm_grains": 49, "lattice_thermal_diffusivity_mm2_per_s": 0.87, "isochoric_heat_capacity_MJ_per_m3_K": 4.12, "heat_carriers": {"median_free_path_nm": 8.9, "median_speed_km_per_s": 3.5, "median_lifetime_ps": 2.5, "percent_of_heat_capacity_that_carries_half_the_heat": 0.62}, "frequency_below_which_heat_is_carried_cm-1": {"50%": 81, "90%": 341}, "percent_of_heat_by_frequency_cm-1": {"0 to 100": 59, "100 to 200": 16, "200 to 300": 12, "300 to 400": 4, "400 to 500": 2, "500 to 600": 3, "over 600": 3}, "percent_of_heat_by_branch": {"1": 18, "2": 27, "3": 11, "4": 7, "5": 1, "6": 0, "7 to 60": 36}, "modes_that_carry_the_most_heat": [{"branch": 2, "at": "q = (0, 1/5, 0)", "equivalent_wavevectors": 2, "frequency_cm-1": 39, "speed_km_per_s": 4.2, "lifetime_ps": 25, "percent_of_heat": 5.0}, {"branch": 4, "at": "q = (0, 0, 1/9)", "equivalent_wavevectors": 2, "frequency_cm-1": 57, "speed_km_per_s": 7.3, "lifetime_ps": 8.6, "percent_of_heat": 3.7}, {"branch": 3, "at": "q = (0, 1/5, 0)", "equivalent_wavevectors": 2, "frequency_cm-1": 65, "speed_km_per_s": 6.7, "lifetime_ps": 6.0, "percent_of_heat": 3.0}, {"branch": 3, "at": "q = (1/7, 0, 0)", "equivalent_wavevectors": 2, "frequency_cm-1": 74, "speed_km_per_s": 7.2, "lifetime_ps": 5.1, "percent_of_heat": 3.0}, {"branch": 2, "at": "q = (1/7, 0, 1/9)", "equivalent_wavevectors": 4, "frequency_cm-1": 49, "speed_km_per_s": 3.8, "lifetime_ps": 11, "percent_of_heat": 3.0}, {"branch": 2, "at": "q = (1/7, 1/5, 1/9)", "equivalent_wavevectors": 8, "frequency_cm-1": 60, "speed_km_per_s": 3.6, "lifetime_ps": 6.8, "percent_of_heat": 2.8}, {"branch": 1, "at": "q = (1/7, 0, 1/9)", "equivalent_wavevectors": 4, "frequency_cm-1": 48, "speed_km_per_s": 3.7, "lifetime_ps": 10, "percent_of_heat": 2.5}, {"branch": 2, "at": "q = (0, 0, 1/9)", "equivalent_wavevectors": 2, "frequency_cm-1": 31, "speed_km_per_s": 4.1, "lifetime_ps": 18, "percent_of_heat": 2.5}], "heat_capacity_weighted_anharmonic_linewidth_percent_of_frequency": 5.7, "cubic_forces_at_classical_thermal_displacements_percent_of_harmonic": 19, "four_phonon_percent_of_heat_carrying_phonons_scattering": 24, "tunnelling_percent_of_conductivity": 29}, "structure": {"cell": {"a": 5.073, "b": 7.314, "c": 4.992}, "sites": [["Zn", "4c", 0.0393, 0.25, 0.4951], ["Ge", "4a", 0, 0, 0], ["O", "4c", 0.4419, 0.25, 0.6142], ["O", "8d", 0.191, 0.5608, 0.6849]], "relaxed_in": "r²SCAN", "starting_structure": "a calculated one from the Materials Cloud three-dimensional crystals database, as copied in the data set Massive Atomic Diversity"}, "ground_state": {"method": "r²SCAN", "program": "dft", "energy_above_hull_meV_per_atom": 100, "magnetic_order": "none"}, "notes_on_the_results": {"notes": ["The conductivity would be 28% higher without four-phonon scattering, and unchanged in the relaxation-time approximation.", "Our own correction for the longest sound waves, which phono3py's mesh samples poorly, gives 12% of the conductivity.", "Tunnelling isn't calculated again for the mean values without four-phonon scattering, with one isotope of each element and in grains, but is held at 1.1 W/(m K).", "By the fitted force constants, the lowest optical mode at Γ is 42 cm⁻¹, with 65% of its kinetic energy on O (62% on O2), 21% on Zn and 14% on Ge; and the lowest mode of the waves that double the cell, at q = (0, 1/2, 0), is 81 cm⁻¹, moving the atoms mostly along a, with 38% of its kinetic energy on Zn, 37% on Ge and 26% on O (21% on O2).", "At 600 K its phonons are strongly damped. Heat then also shifts their frequencies, which is left out, and can change the value by a third or more.", "A separate calculation of its harmonic spectrum, by frozen waves, found no imaginary mode at its own wavevectors.", "The remaining notes are on the crystal's structure and ground state.", "Another structure of this formula, one from the Materials Project in space group R-3, lies 84 meV per atom below the crystal."]}, "run_times": {"this_property": ["Drawing of randomly displaced supercells: 3 s on 4 vCPUs (AMD EPYC).", "r²SCAN single point, 20 runs: from 13 s (60 atoms, 6 k-points) to 29 s (60 atoms, 2×2×2 k-mesh) on 4 vCPUs (AMD EPYC), summing to 8.1 min.", "r²SCAN single point, 54 runs: from 9 s (60 atoms, 9 k-points) to 28 s (100 atoms, 8 k-points) on 16 vCPUs (AMD EPYC), summing to 15 min.", "r²SCAN DFPT permittivity and Born charges with their ground state (20 atoms, 90 k-points, further k-points of its own for the field's response): 16 s on 16 vCPUs (AMD EPYC).", "phono3py and FourPhonon, phonon Boltzmann transport with three-phonon scattering and randomly sampled four-phonon processes, after a fit of force constants to given forces (20 atoms, 315 three-phonon q-points): 5.1 min on 16 vCPUs (AMD EPYC).", "Together these used 5.9 vCPU-hours."]}}